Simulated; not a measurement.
{"formula": "PbNi6Mn2Te3O18", "space_group": "P6_3/m", "property": "orbital make-up of the electronic states", "method": {"name": "r²SCAN+U (U = 2.4 eV on Ni and 1.7 eV on Mn), with Löwdin's projections of the states", "program": "our DFT code", "known_error": "In our tests on eleven compounds of Cr to Ni, VASP's U, which acts on other orbitals than our DFT code's, gave the d states 1 to 9 points more of the valence edge, in one made the lowest empty state another band's, and moved the d states' centre up by up to 0.4 eV and the anion's p down by up to 0.6 in the five where those were compared, while another choice of orbitals often changes a share by 10 to 60% of itself."}, "notes": ["Our DFT code projects the states on free atoms' orbitals, made orthogonal by Löwdin's method, and our own script averages over energy, so counts and shares are approximate.", "A shell's centre is the mean energy of the middle 80% of its filled states, over all its element's atoms, and its marks are the means around their 10% and 90% points. Its count includes its share of the bonds, so a formally empty shell has one too.", "What a shell has below the lowest energy that is counted, as in the 2s bands of N, O and F, is left out, so its count can be short.", "Energies are from the valence-band top, and states are counted down to −12 eV, or −17 for Pb 6s and Te 5s. A shell may have gaps between its marks, so its centre is a mean and needn't be a level. Weight in a distant band can pull a mark far out, and the centre too.", "The U lowers the filled states of the shell that it acts on and raises the empty ones, so these figures depend on its size.", "The shares of the highest filled and the lowest empty state are means over any states that are degenerate with them. Those within 0.3 eV can differ, since a flatter band nearby can outweigh that state.", "The rest of the states lies in shells that aren't named, such as most elements' outer s, or in no orbital, as between the atoms. At the lowest empty state it is so large that the named shells are a poor description. Most metals' empty p shells aren't projected on, so their neighbours' counts and shares take in part of that weight.", "These states are calculated without spin–orbit coupling, which would split Pb 6p and Te 5p.", "The remaining notes are on the crystal's structure and ground state.", "In our tests on oxides, the gap in r²SCAN with a U missed measured ones by 0.5 eV on average, and was about as often too wide as too narrow.", "r²SCAN+U can choose the wrong magnetic order, or give one to a crystal that really has none."], "structure": {"cell": {"a": 9.308, "c": 8.83}, "sites": [["Pb", "2b", 0, 0, 0], ["Ni", "12i", 0.0126, 0.3604, 0.0894], ["Mn", "4f", "1/3", "2/3", 0.0603], ["Te", "6h", 0.3624, 0.3371, 0.25], ["O", "6h", 0.1336, 0.5526, 0.25], ["O", "6h", 0.2927, 0.1066, 0.25], ["O", "12i", 0.1003, 0.7945, 0.0911], ["O", "12i", 0.1294, 0.5231, 0.5876]], "relaxed_in": "r²SCAN+U (U = 2.4 eV on Ni and 1.7 eV on Mn)", "starting_structure": "a calculated one from the Materials Project"}, "values": {"filled_shells": {"Pb 6s": {"electrons_per_atom": 1.9, "centre_eV": -6.08, "lower_mark_eV": -7.6, "upper_mark_eV": -1.3}, "Pb 6p": {"electrons_per_atom": 0.8, "centre_eV": -3.75, "lower_mark_eV": -6.4, "upper_mark_eV": -1.5}, "Ni 3d": {"electrons_per_atom": 8.2, "centre_eV": -2.76, "lower_mark_eV": -5.3, "upper_mark_eV": -1.0}, "Mn 3d": {"electrons_per_atom": 5.2, "centre_eV": -2.09, "lower_mark_eV": -4.5, "upper_mark_eV": -0.4}, "Te 5s": {"electrons_per_atom": 0.7, "centre_eV": -10.25, "lower_mark_eV": -10.5, "upper_mark_eV": -7.2}, "Te 5p": {"electrons_per_atom": 1.3, "centre_eV": -6.14, "lower_mark_eV": -6.9, "upper_mark_eV": -3.0}, "O 2p": {"electrons_per_atom": 5.1, "centre_eV": -3.37, "lower_mark_eV": -6.5, "upper_mark_eV": -0.8}}, "shares_within_0.3_eV_of_the_valence_band_top_percent": {"O 2p": 54, "Mn 3d": 31, "Ni 3d": 11, "the rest": 3}, "shares_within_0.3_eV_of_the_conduction_band_bottom_percent": {"O 2p": 33, "Te 5s": 22, "Ni 3d": 5, "Pb 6p": 5, "Pb 6s": 1, "Mn 3d": 1, "the rest": 33}, "shares_of_the_highest_filled_state_percent": {"O 2p": 51, "Mn 3d": 43, "Ni 3d": 3, "the rest": 3}, "shares_of_the_lowest_empty_state_percent": {"O 2p": 31, "Te 5s": 22, "Pb 6s": 3, "Ni 3d": 2, "the rest": 42}}, "ground_state": {"method": "r²SCAN+U", "program": "our DFT code", "energy_above_hull_meV_per_atom": 0, "magnetic_order": "antiferromagnetic"}, "run_times": {"this_property": ["Our DFT code, r²SCAN+U single point with density of states (60 atoms, 3×3×3 k-mesh, 7×7×7 k-mesh for the density of states, spin-polarised): 14 min on 16 vCPUs (Intel Xeon)."]}}